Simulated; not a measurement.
{"formula": "ScZr2SnC", "space_group": "P4/mmm", "property": "plasma frequency and Fermi velocity", "method": {"name": "r²SCAN", "program": "The DFT code and BoltzTraP2 26.3.1", "known_error": "In our tests on 28 metals, its plasma frequencies missed the measured ones by 13% in the median and were mostly too high, most of all in the magnets Fe and FeSn, at 1.7 and 2.6 times the measured."}, "notes": ["BoltzTraP2 interpolated the bands from 201 irreducible k-points. The sums over the Fermi surface are at 300 K, without spin–orbit coupling. The plasma frequency is Drude's, unscreened. All electrons are taken to have one mean free path λ, which isn't calculated. Correlations that make electrons heavier are left out."], "structure": {"cell": {"a": 4.561, "c": 4.511}, "sites": [["Sc", "1a", 0, 0, 0], ["Zr", "2e", 0, 0.5, 0.5], ["Sn", "1c", 0.5, 0.5, 0], ["C", "1b", 0, 0, 0.5]], "relaxed_in": "r²SCAN", "starting_structure": "a calculated one from the Alexandria database"}, "values": {"plasma_frequency_eV": 3.59, "rms_fermi_velocity_1e5_m_per_s": 3.94, "resistivity_times_mean_free_path_1e-16_ohm_m2": 15.8, "lowest_plasma_frequency_eV": 3.48, "highest_plasma_frequency_eV": 3.8, "resistivity_times_mean_free_path_along_best_axis_1e-16_ohm_m2": 13.8, "resistivity_times_mean_free_path_along_worst_axis_1e-16_ohm_m2": 17.0}, "ground_state": {"method": "r²SCAN", "program": "dft", "energy_above_hull_meV_per_atom": 116, "magnetic_order": "none"}, "notes_on_the_results": {"notes": ["The plasma frequency is 3.48 eV in the ab plane and 3.80 along c, with a root mean square of 3.59. On their own k-mesh, these sums have 0.60 states per eV and atom at the Fermi level.", "The resistivity times λ is 17.0 × 10⁻¹⁶ Ω m² in the ab plane and 13.8 along c, with a harmonic mean of 15.8."]}, "run_times": {"this_property": ["r²SCAN single point with band energies, 3 runs (5 atoms, 432 k-points): from 13 s (bands at 84 k-points) to 27 s (bands at 320 k-points) on 4 vCPUs (Intel Xeon), summing to 57 s.", "BoltzTraP2, band interpolation and Boltzmann transport, 2 runs (5 atoms, 5 bands): 3 s (84 irreducible k-points) and 3 s (201 irreducible k-points) on 4 vCPUs (Intel Xeon).", "Together these used 4.2 vCPU-minutes."]}}